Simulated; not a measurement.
{"formula": "Yb2Pd3Ga9", "space_group": "C2/c", "property": "Bader charges", "method": {"name": "r²SCAN, with Bader's analysis of the density", "program": "our DFT code", "known_error": "In our tests on over 100 crystals, our DFT code's and VASP's mean charges of an element differed by 0.01 e in the median, and by about 0.3 e at most, in perchlorates, where our DFT code's match a calculation with all the electrons."}, "notes": ["Sites are numbered by element in the order of the structure's list, and are given only where an element's atoms differ by 0.05 e or more.", "A Bader charge is not an oxidation state: in a salt it's usually smaller, and in an alloy it also counts how the atoms share the space.", "Our own script averages the atoms' charges, and gives any maximum of the density on a bond between two like atoms of a non-metal or metalloid to those atoms.", "Electrons between the atoms, as in an electride, count as an atom's unless the density has a maximum there.", "The values leave out spin–orbit coupling.", "The remaining notes are on the crystal's structure and ground state.", "r²SCAN binds trivalent Yb too weakly, by about 0.6 eV for each Yb atom beyond its usual error, and divalent YbCl₂ by 0.4, in our tests against measurement. It also puts Yb's filled 4f levels too high, which narrows the gap of a compound of divalent Yb or closes it."], "caution": "The crystal's structure or ground state is in some doubt; see the notes after the results.", "structure": {"cell": {"a": 13.136, "b": 7.565, "c": 10.467, "beta": 114.79}, "sites": [["Yb", "8f", 0.1673, 0.0836, 0.2506], ["Pd", "4c", 0.25, 0.25, 0], ["Pd", "8f", 0.0839, 0.2475, 0.5], ["Ga", "4e", 0, 0.3762, 0.25], ["Ga", "8f", 0.0571, 0.0819, 0.9206], ["Ga", "8f", 0.1032, 0.3142, 0.7491], ["Ga", "8f", 0.1092, 0.4153, 0.0746], ["Ga", "8f", 0.224, 0.4158, 0.4195]], "relaxed_in": "r²SCAN", "starting_structure": "a measured one from the Crystallography Open Database"}, "values": {"mean_charges_e": {"Yb": 1.34, "Pd": -0.94, "Ga": 0.02}, "charges_of_unlike_sites_e": {"Ga1": 0.02, "Ga2": 0.0, "Ga3": 0.01, "Ga4": 0.07, "Ga5": -0.02}, "mean_basin_volumes_Å3": {"Yb": 15.7, "Pd": 19.6, "Ga": 16.2}}, "ground_state": {"method": "r²SCAN", "program": "our DFT code", "energy_above_hull_meV_per_atom": 0, "magnetic_order": "none"}, "notes_on_the_results": {"notes": ["The remaining notes are on the crystal's structure and ground state.", "Spin–orbit coupling takes the ground state's density of states at the Fermi level from 0.19 to 0.74 per eV per atom. So large a change may come from a sharp peak, and is then unreliable."]}, "run_times": {"this_property": ["Our DFT code, r²SCAN single point with Bader charges (28 atoms, 200 k-points): 73 s on 16 vCPUs (AMD EPYC)."]}}